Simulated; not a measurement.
{"formula": "LaMg3Rh4", "space_group": "P4/mmm", "property": "plasma frequency and Fermi velocity", "method": {"name": "r²SCAN", "program": "The DFT code and BoltzTraP2 26.3.1", "known_error": "In our tests on 28 metals, its plasma frequencies missed the measured ones by 13% in the median and were mostly too high, most of all in the magnets Fe and FeSn, at 1.7 and 2.6 times the measured."}, "notes": ["BoltzTraP2 interpolated the bands from 144 irreducible k-points. The sums over the Fermi surface are at 300 K, without spin–orbit coupling. The plasma frequency is Drude's, unscreened. All electrons are taken to have one mean free path λ, which isn't calculated. Correlations that make electrons heavier are left out."], "values": {"plasma_frequency_eV": 4.58, "rms_fermi_velocity_1e5_m_per_s": 4.92, "resistivity_times_mean_free_path_1e-16_ohm_m2": 12.1, "lowest_plasma_frequency_eV": 4.32, "highest_plasma_frequency_eV": 4.71, "resistivity_times_mean_free_path_along_best_axis_1e-16_ohm_m2": 12.0, "resistivity_times_mean_free_path_along_worst_axis_1e-16_ohm_m2": 12.2}, "structure": {"cell": {"a": 4.545, "c": 6.457}, "sites": [["La", "1a", 0, 0, 0], ["Mg", "1b", 0, 0, 0.5], ["Mg", "1c", 0.5, 0.5, 0], ["Mg", "1d", 0.5, 0.5, 0.5], ["Rh", "4i", 0, 0.5, 0.2658]], "relaxed_in": "r²SCAN", "starting_structure": "a calculated one from the Alexandria database"}, "ground_state": {"method": "r²SCAN", "program": "dft", "energy_above_hull_meV_per_atom": 52, "magnetic_order": "none"}, "notes_on_the_results": {"notes": ["The plasma frequency is 4.71 eV in the ab plane and 4.32 along c, with a root mean square of 4.58. On their own k-mesh, these sums have 0.55 states per eV and atom at the Fermi level.", "The resistivity times λ is 12.0 × 10⁻¹⁶ Ω m² in the ab plane and 12.2 along c, with a harmonic mean of 12.1."]}, "run_times": {"this_property": ["r²SCAN single point with band energies, 2 runs (8 atoms, 360 k-points): 11 s (bands at 63 k-points) and 16 s (bands at 144 k-points) on 4 vCPUs (AMD EPYC).", "r²SCAN single point with band energies (8 atoms, 360 k-points, bands at 320 k-points): 13 s on 16 vCPUs (AMD EPYC).", "BoltzTraP2, band interpolation and Boltzmann transport, 2 runs (8 atoms, 5 bands): 5 s (63 irreducible k-points) and 6 s (144 irreducible k-points) on 4 vCPUs (AMD EPYC).", "Together these used 6.0 vCPU-minutes."]}}